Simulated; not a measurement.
{"formula": "Nb3SeI3Br4", "space_group": "P3m1", "property": "lattice thermal conductivity", "of": {"temperature_K": 300}, "method": {"name": "the phonons' Boltzmann equation with three-phonon, four-phonon and isotope scattering, and wave-like tunnelling between branches, on forces from r²SCAN+rVV10", "program": "The DFT code, phono3py 4.13 and FourPhonon 1.3, with our own scripts for the force constants", "known_error": "In our test of r²SCAN+rVV10 near 300 K on 14 crystals of layers or chains, and none of molecules, it was typically a factor of 1.4 from the measured value, and mostly too high."}, "notes": ["I and Br are ordered here on sites with like surroundings, over which a real sample may mix them at random. The conductivity is the ordered model's. Scattering by disorder is left out, so the disordered alloy's may be several times lower, above all where it mixes unlike masses.", "The conductivity is a mean over directions, for the perfect lattice as it is at 0 K, whether or not that survives to this temperature.", "The force constants were fitted to the forces in 128 randomly displaced supercells, with Born charges found by perturbation theory with r²SCAN.", "Across weak bonds the value is the least sure: in three layered crystals, other random supercells moved it by 11 to 24%, and the ratio of the best direction to the worst by up to 37%.", "The strongest bonds set the cubic forces' share, which says little of a loosely held atom.", "The carriers' medians are weighted by the heat that each mode carries, and that of the free path needn't be the product of the other two. These medians follow whichever modes still carry the heat, so more scattering can raise them.", "The carriers' speed along a direction is only its part that way, and the figures that name no direction are of the mean.", "Branches are counted from the lowest at each wavevector.", "The phonons' mesh has 891 wavevectors, and a listed mode's share of the heat is that of all its equivalent wavevectors together. The modes nearest Γ also stand for the longer waves that the mesh misses, so their shares, and those of the lowest frequencies, depend on the mesh.", "Tunnelling between branches is in the conductivity, and is left out of the shares of the heat and of the medians.", "An element's sites are numbered in the order in which the structure lists them.", "Wavevectors q are in the reciprocal axes of the conventional cell.", "The values leave out spin–orbit coupling."], "caution": "The crystal's structure or ground state is in some doubt; see the notes after the results.", "structure": {"cell": {"a": 7.386, "c": 6.589}, "sites": [["Nb", "3d", 0.1319, 0.8681, 0], ["Se", "1a", 0, 0, 0.2837], ["I", "3d", 0.5023, 0.4977, 0.2424], ["Br", "1b", "1/3", "2/3", 0.7967], ["Br", "3d", 0.8334, 0.1666, 0.746]], "relaxed_in": "r²SCAN+rVV10", "starting_structure": "a calculated one, made by putting other elements into a structure from the Materials Project or the Crystallography Open Database and relaxing it with the learned potential PET-OMat"}, "values": {"conductivity_W_per_m_K": 2.9, "conductivity_by_axis_W_per_m_K": {"a": 3.9, "b": 3.9, "c": 0.92}, "isotopically_pure_conductivity_W_per_m_K": 2.9, "conductivity_in_100_nm_grains_W_per_m_K": 1.9, "conductivity_by_axis_within_one_100_nm_grain_W_per_m_K": {"a": 2.5, "b": 2.5, "c": 0.54}, "frequency_below_which_heat_is_carried_in_100_nm_grains_cm-1": {"50%": 39, "90%": 81}, "percent_of_heat_by_the_lowest_three_branches_in_100_nm_grains": 77, "lattice_thermal_diffusivity_mm2_per_s": 2.1, "isochoric_heat_capacity_MJ_per_m3_K": 1.39, "heat_carriers": {"median_free_path_nm": 47, "median_speed_km_per_s": 1.9, "median_lifetime_ps": 22, "percent_of_heat_capacity_that_carries_half_the_heat": 1.3}, "heat_carriers_along_the_best_direction": {"median_speed_km_per_s": 1.7, "median_lifetime_ps": 20, "percent_of_heat_capacity_that_carries_half_the_heat": 0.85}, "heat_carriers_along_the_worst_direction": {"median_speed_km_per_s": 1.3, "median_lifetime_ps": 34, "percent_of_heat_capacity_that_carries_half_the_heat": 0.23}, "frequency_below_which_heat_is_carried_cm-1": {"50%": 31, "90%": 71}, "percent_of_heat_by_frequency_cm-1": {"0 to 20": 16, "20 to 30": 33, "30 to 40": 17, "40 to 50": 16, "50 to 60": 3, "60 to 70": 4, "70 to 80": 5, "80 to 90": 2, "90 to 100": 1, "over 100": 5}, "percent_of_heat_by_branch": {"1": 27, "2": 29, "3": 28, "4": 2, "5": 4, "6": 3, "7 to 33": 6}, "modes_that_carry_the_most_heat": [{"branch": 3, "at": "q = (1/9, 0, 0)", "equivalent_wavevectors": 6, "frequency_cm-1": 23, "speed_km_per_s": 3.9, "lifetime_ps": 44, "percent_of_heat": 4.1}, {"branch": 3, "at": "q = (0, 1/9, 1/11)", "equivalent_wavevectors": 6, "frequency_cm-1": 24, "speed_km_per_s": 3.8, "lifetime_ps": 49, "percent_of_heat": 3.4}, {"branch": 2, "at": "q = (1/9, 0, 0)", "equivalent_wavevectors": 6, "frequency_cm-1": 14, "speed_km_per_s": 2.4, "lifetime_ps": 92, "percent_of_heat": 3.2}, {"branch": 3, "at": "q = (1/9, 0, 1/11)", "equivalent_wavevectors": 6, "frequency_cm-1": 25, "speed_km_per_s": 3.8, "lifetime_ps": 37, "percent_of_heat": 2.6}, {"branch": 2, "at": "q = (1/9, 0, 1/11)", "equivalent_wavevectors": 6, "frequency_cm-1": 14, "speed_km_per_s": 2.2, "lifetime_ps": 88, "percent_of_heat": 2.2}, {"branch": 3, "at": "q = (0, 1/9, 2/11)", "equivalent_wavevectors": 6, "frequency_cm-1": 26, "speed_km_per_s": 2.9, "lifetime_ps": 45, "percent_of_heat": 1.5}, {"branch": 3, "at": "q = (1/9, 1/9, 1/11)", "equivalent_wavevectors": 12, "frequency_cm-1": 39, "speed_km_per_s": 3.4, "lifetime_ps": 16, "percent_of_heat": 1.5}, {"branch": 2, "at": "q = (0, 1/9, 1/11)", "equivalent_wavevectors": 6, "frequency_cm-1": 16, "speed_km_per_s": 2.3, "lifetime_ps": 54, "percent_of_heat": 1.5}], "heat_capacity_weighted_anharmonic_linewidth_percent_of_frequency": 0.98, "cubic_forces_at_classical_thermal_displacements_percent_of_harmonic": 15, "four_phonon_percent_of_heat_carrying_phonons_scattering": 4, "tunnelling_percent_of_conductivity": 2}, "ground_state": {"method": "r²SCAN+rVV10", "program": "dft", "energy_above_hull_meV_per_atom": 8, "magnetic_order": "none"}, "notes_on_the_results": {"notes": ["The conductivity would be 5% higher without four-phonon scattering, and 4% lower in the relaxation-time approximation.", "Our own correction for the longest sound waves, which phono3py's mesh samples poorly, gives 9% of the conductivity.", "The grains' walls are taken to scatter every phonon. The conductivity in grains includes 0.06 W/(m K) of tunnelling, which was calculated again with the walls' scattering added to the modes' widths. The values by axis within one grain include tunnelling.", "By the fitted force constants, the lowest optical mode at Γ is 58 cm⁻¹, with 77% of its kinetic energy on I and 19% on Br (18% on Br2); and the lowest mode of the waves that double the cell, at A, is 20 cm⁻¹, moving the atoms mostly perpendicular to c, with 39% of its kinetic energy on I, 28% on Br (20% on Br2) and 26% on Nb. Under 40 cm⁻¹ the fit can be off by tens of cm⁻¹, and can hide a weak instability. A mode can be low because its atoms are heavy, so these shares needn't show which atom is held most loosely.", "A separate calculation of its harmonic spectrum, by frozen waves, found no imaginary mode at its own wavevectors.", "The remaining notes are on the crystal's structure and ground state.", "At its size, the gap in r²SCAN+rVV10 is typically 20 to 40% too narrow, by our tests, and can be under half the real one."]}, "run_times": {"this_property": ["Drawing of randomly displaced supercells: 2 s on 4 vCPUs (AMD EPYC).", "r²SCAN+rVV10 single point, 132 runs: from 5 s (33 atoms, 12 k-points) to 67 s (55 atoms, 9 k-points) on 16 vCPUs, summing to 38 min.", "r²SCAN DFPT permittivity and Born charges with their ground state (11 atoms, 5×5×5 k-mesh, further k-points of its own for the field's response): 66 s on 16 vCPUs (Intel Xeon).", "phono3py and FourPhonon, phonon Boltzmann transport with three-phonon scattering and randomly sampled four-phonon processes, after a fit of force constants to given forces (11 atoms, 891 three-phonon q-points): 4.3 min on 16 vCPUs (AMD EPYC).", "Together these used 12 vCPU-hours."]}}